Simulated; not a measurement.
{"formula": "Fe17O18", "space_group": "P-1", "property": "orbital make-up of the electronic states", "method": {"name": "r²SCAN+U (U = 2.5 eV on Fe), with Löwdin's projections of the states", "program": "our DFT code", "known_error": "In our tests on eleven compounds of Cr to Ni, VASP's U, which acts on other orbitals than our DFT code's, gave the d states 1 to 9 points more of the valence edge, in one made the lowest empty state another band's, and moved the d states' centre up by up to 0.4 eV and the anion's p down by up to 0.6 in the five where those were compared, while another choice of orbitals often changes a share by 10 to 60% of itself."}, "notes": ["Our DFT code projects the states on free atoms' orbitals, made orthogonal by Löwdin's method, and our own script averages over energy, so counts and shares are approximate.", "A shell's centre is the mean energy of the middle 80% of its filled states, over all its element's atoms, and its marks are the means around their 10% and 90% points. Its count includes its share of the bonds, so a formally empty shell has one too.", "What a shell has below the lowest energy that is counted, as in the 2s bands of N, O and F, is left out, so its count can be short.", "Energies are from the valence-band top, and states are counted down to −12 eV. A shell may have gaps between its marks, so its centre is a mean and needn't be a level. Weight in a distant band can pull a mark far out, and the centre too.", "The U lowers the filled states of the shell that it acts on and raises the empty ones, so these figures depend on its size.", "The shares of the highest filled and the lowest empty state are means over any states that are degenerate with them. Those within 0.3 eV can differ, since a flatter band nearby can outweigh that state.", "The rest of the states lies in shells that aren't named, such as most elements' outer s, or in no orbital, as between the atoms. Most metals' empty p shells aren't projected on, so their neighbours' counts and shares take in part of that weight.", "The remaining notes are on the crystal's structure and ground state.", "In our tests on oxides, the gap in r²SCAN with a U missed measured ones by 0.5 eV on average, and was about as often too wide as too narrow.", "r²SCAN+U can choose the wrong magnetic order, or give one to a crystal that really has none."], "caution": "The crystal's structure or ground state is in some doubt; see the notes after the results.", "values": {"filled_shells": {"Fe 3d": {"electrons_per_atom": 6.1, "centre_eV": -3.84, "lower_mark_eV": -6.9, "upper_mark_eV": -0.6}, "O 2p": {"electrons_per_atom": 5.3, "centre_eV": -4.27, "lower_mark_eV": -6.7, "upper_mark_eV": -1.6}}, "shares_within_0.3_eV_of_the_valence_band_top_percent": {"Fe 3d": 87, "O 2p": 11, "the rest": 1}, "shares_within_0.3_eV_of_the_conduction_band_bottom_percent": {"Fe 3d": 91, "O 2p": 7, "the rest": 2}, "shares_of_the_highest_filled_state_percent": {"Fe 3d": 88, "O 2p": 11, "the rest": 1}, "shares_of_the_lowest_empty_state_percent": {"Fe 3d": 91, "O 2p": 7, "the rest": 2}}, "structure": {"cell": {"a": 6.785, "b": 8.057, "c": 8.14, "alpha": 110.88, "beta": 95.08, "gamma": 114.78}, "sites": [["Fe", "1a", 0, 0, 0], ["Fe", "2i", 0.0214, 0.3376, 0.336], ["Fe", "2i", 0.1691, 0.7287, 0.0562], ["Fe", "2i", 0.1808, 0.3973, 0.7178], ["Fe", "2i", 0.1785, 0.0604, 0.3962], ["Fe", "2i", 0.3317, 0.1078, 0.7823], ["Fe", "2i", 0.3343, 0.4488, 0.1171], ["Fe", "2i", 0.3365, 0.7698, 0.4476], ["Fe", "2i", 0.4984, 0.8208, 0.8255], ["O", "2i", 0.0688, 0.8533, 0.5094], ["O", "2i", 0.0878, 0.5505, 0.1999], ["O", "2i", 0.1061, 0.2118, 0.865], ["O", "2i", 0.2271, 0.2209, 0.2378], ["O", "2i", 0.2231, 0.5805, 0.5972], ["O", "2i", 0.2545, 0.907, 0.9201], ["O", "2i", 0.4036, 0.6273, 0.9602], ["O", "2i", 0.4132, 0.311, 0.6561], ["O", "2i", 0.4406, 0.9838, 0.3132]], "relaxed_in": "r²SCAN+U (U = 2.5 eV on Fe)", "starting_structure": "a calculated one from the Materials Project"}, "ground_state": {"method": "r²SCAN+U", "program": "our DFT code", "energy_above_hull_meV_per_atom": 32, "magnetic_order": "antiferromagnetic", "kind_of_order_is_decided_in_this_method": false}, "notes_on_the_results": {"notes": ["The remaining notes are on the crystal's structure and ground state.", "Started from a learned potential's guess instead, DFT relaxes the crystal into another form, with space group P-1 and 10.41 Å³ per atom, which is 6 meV per atom lower, and which the energy above the hull doesn't count.", "The lowest calculated mixture of competing phases rests on the fitted energy of Fe, with which that metal's compounds are usually off by 0.1 eV for each of its atoms, and seldom by over 0.3. Alloys and other metal-rich compounds of Fe are left out in r²SCAN+U, and one of them might lower the mixture.", "The electrons with a U may settle in several states, and this is the lowest that a search found in this cell."]}, "run_times": {"this_property": ["Our DFT code, r²SCAN+U single point with density of states (70 atoms, 36 k-points, 294-point k-mesh for the density of states, spin-polarised): 30 min on 16 vCPUs (AMD EPYC)."]}}